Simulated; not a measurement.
{"formula": "ZrTi2Al4", "space_group": "I4/mmm", "property": "surface energy and work function", "of": {"face": "(1 0 1)", "termination": "2 Al, with Ti at 0.22 Å beneath it as cut"}, "method": {"name": "r²SCAN on a slab", "program": "dft", "known_error": "In our r²SCAN tests on four faces of Fe and Ni, work functions were 0.25 to 1.0 eV too low, and Fe's mean surface energy matched measurement; other magnets' are untested."}, "notes": ["The slab was started in the crystal's magnetic order, and no other was tried at the face.", "The surface stress is rough: in our test on one face of a metal, it went from 0.8 to 1.9 N/m with the mesh and the thickness.", "The moments are sizes, for each element's outermost atoms, however deep those lie. Each is within a sphere whose radius is about 0.4 of its atom's shortest bond, so a change in that bond at the face changes the value by that alone.", "The slab is bare and stoichiometric. A learned potential (PET-OMat) chose its cut and starting positions, from which r²SCAN relaxed it. A reconstruction may have been missed, and no other thickness was tried."], "caution": "The crystal's structure or ground state is in some doubt; see the notes after the results.", "values": {"surface_energy_J_per_m2": 1.8, "work_function_eV": 4.44, "tensile_surface_stress_averaged_over_directions_N_per_m": 1.2, "outer_atoms_move_out_from_slab_middle_A": {"Al": -0.09}, "moment_within_spheres_of_topmost_atoms_μB": {"Ti": 0.7}, "their_moment_within_spheres_in_the_crystal_μB": {"Ti": 0.36}}, "structure": {"cell": {"a": 6.691, "c": 5.37}, "sites": [["Zr", "2a", 0, 0, 0], ["Ti", "4d", 0, 0.5, 0.25], ["Al", "8h", 0.3049, 0.3049, 0]], "relaxed_in": "r²SCAN", "starting_structure": "a calculated one from the Alexandria database", "slab": {"atoms": 28, "thickness_A": 16.7, "surface_cell": {"a": 5.44, "b": 5.44, "gamma": 103.7}}}, "ground_state": {"method": "r²SCAN", "program": "dft", "energy_above_hull_meV_per_atom": 31, "magnetic_order": "antiferromagnetic", "kind_of_order_is_decided_in_this_method": false}, "notes_on_the_results": {"notes": ["The cut breaks 13.9 Al–Al (2.61 to 2.87 Å), 13.9 Ti–Al (2.77 Å), 13.9 Zr–Al (3.25 Å), 7.0 Zr–Ti (3.59 Å) and 3.5 Ti–Ti (2.64 Å) bonds per nm², for the two new faces together.", "The remaining notes are on the crystal's structure and ground state.", "The magnetic order is undecided, since the lowest states are too close to rank with confidence. DFT often gives a metal weak moments that the real one lacks, so this one's may not be real.", "In its magnetic order, a distortion strains the crystal by up to 0.5% and shifts atoms by up to 0.02 Å, which is averaged out in the structure that is given."]}, "run_times": {"this_property": ["The learned potential PET-OMat, first guess at the structure, which DFT may not use (14 atoms): 10 s on 4 vCPUs (AMD EPYC).", "The learned potential PET-OMat, screening and relaxations of candidate slabs, 4 runs: from 63 s (at most 96 atoms, 1 face) to 6.3 min (at most 96 atoms, 11 faces) on 16 vCPUs (AMD EPYC), summing to 13 min.", "r²SCAN relaxation in a fixed cell, 3 runs (spin-polarised, cell with vacuum): from 85 s (56 atoms, 25 k-points, 5 steps) to 3.3 min (42 atoms, 28 k-points, 6 steps) on 16 vCPUs, summing to 6.4 min.", "r²SCAN single point, 6 runs (spin-polarised): from 30 s (14 atoms, 800 k-points) to 2.5 min (42 atoms, 60 k-points, cell with vacuum) on 16 vCPUs, summing to 7.1 min.", "Together these used 7.0 vCPU-hours.", "These runs were for 3 cuts of its faces together."]}}